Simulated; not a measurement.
{"formula": "YCuO3", "space_group": "Pbcm", "property": "vacancy", "of": {"defect": "Y vacancy", "charge": 0}, "method": {"name": "r²SCAN supercell, relaxed in a fixed cell", "program": "dft", "known_error": "In 25 pure metals the vacancy's energy was 0.3 eV from the measured one on average and up to 1.1 eV off, and five vacancies other than O's in compounds with a gap were 0.2 to 1.1 eV too low; no alloy or metallic compound was checked, and of magnetic compounds only two oxides, whose O vacancies were 0.3 and 0.9 eV too high."}, "notes": ["It is in a supercell of 120 atoms that repeats every 10.5 Å.", "In the compound the chemical potential of Y is at most its element's, and wherever it is lower, the vacancy costs less by as much.", "Only the neutral defect was calculated, though in a crystal with a gap a charged one may cost less.", "The remaining notes are on the crystal's structure and ground state.", "In our tests on oxides and fluorides of Cu or Ag that is beyond divalent, the gap in r²SCAN was typically 45 to 65% narrower than HSE06's, which may itself be too wide."], "caution": "Some of these results are doubtful; see the notes after them.", "structure": {"cell": {"a": 3.749, "b": 12.207, "c": 5.274}, "sites": [["Y", "4d", 0.2442, 0.0823, 0.25], ["Cu", "4d", 0.4153, 0.8266, 0.25], ["O", "4c", 0.3449, 0.25, 0], ["O", "8e", 0.2454, 0.5814, 0.5114]], "relaxed_in": "r²SCAN", "starting_structure": "a calculated one from the Alexandria database"}, "values": {"formation_energy_with_its_atom_put_in_its_element_eV": 14.59, "the_same_with_no_atom_moved_eV": 15.6, "element_as": "hcp Y (space group P6_3/mmc, ferromagnetic in r²SCAN, unlike the real metal; the moments lower that metal by about 40 meV per Y atom)", "change_of_net_moment_muB": 1.0}, "ground_state": {"method": "r²SCAN", "program": "dft", "energy_above_hull_meV_per_atom": 8, "magnetic_order": "none"}, "notes_on_the_results": {"notes": ["Those differ slightly, which adds to the error of any difference between the runs, and can by itself fail a check.", "Relaxing moves the nearest atoms: 8 O by between 1.40 Å inwards and 0.29 Å outwards. That counts only the distance from the site, and the whole move is up to 2.30 Å. The distances that shorten by 0.4 Å or more, to under 3.6 Å, are 1 O–O from 2.71 to 1.42 Å, 1 O–O from 3.75 to 1.42 Å, 1 O–Y from 4.43 to 3.15 Å, 1 Cu–O from 3.54 to 2.64 Å, 1 Cu–O from 4.21 to 2.73 Å, 1 O–Y from 5.75 to 3.56 Å and 5 more, which may include new bonds.", "The crystal's gap in r²SCAN is 1.33 eV, and the vacancy leaves no level deep in it, and no free electrons or holes. Its filled levels lie up to about 0.3 eV above the valence band.", "A learned potential (PET-OMat) gave DFT its first guess. It also pushed the atoms around this vacancy to look for other minima, and the lowest that it reached in that way led DFT to a higher form. Eight further starting structures for DFT had a new bond between two of the vacancy's anions, or one anion moved into the empty site. One of the second kind gave the lowest form. Also relaxed: the same site from a starting structure with an anion in the empty site, 0.03 eV higher (its largest move is O's 1.43 Å and its shortest new contact is O–O at 1.37 Å); the same site from a pushed guess, 0.18 eV higher (its largest move is O's 1.47 Å and its shortest new contact is O–O at 1.40 Å); the same site from a starting structure with bonded anions, 0.26 eV higher (its largest move is O's 0.82 Å and its shortest new contact is O–O at 1.39 Å); the same site from a starting structure with bonded anions, 0.37 eV higher; the same site from a starting structure with bonded anions, 0.41 eV higher; the same site from its first guess, 0.52 eV higher; the same site from a starting structure with an anion in the empty site, 0.54 eV higher; the same site from a starting structure with bonded anions, 2.23 eV higher.", "The remaining notes are on the crystal's structure and ground state.", "Only estimates put some other structures of this formula higher, so one may still be lower. They rest partly on a stored DFT result in the DFT code's r²SCAN+rVV10, shifted by a fit to the scale of the DFT code's r²SCAN, and partly on structures that a learned potential relaxed, and DFT didn't."]}, "run_times": {"this_property": ["The learned potential PET-OMat, relaxations of a supercell with a vacancy (119 atoms, 1 defect position): 85 s on 16 vCPUs (Intel Xeon).", "r²SCAN relaxation in a fixed cell, 21 runs (4 k-points): from 35 s (119 atoms, 4 steps) to 3.8 min (119 atoms, spin-polarised, 10 steps) on 16 vCPUs (AMD EPYC), summing to 37 min.", "r²SCAN single point, 27 runs (119 atoms, spin-polarised): from 40 s (4 k-points) to 6.0 min (3×3×3 k-mesh) on 16 vCPUs (AMD EPYC), summing to 43 min.", "r²SCAN single point, 2 runs (20 atoms): 9 s (24 k-points) and 20 s (162 k-points) on 4 vCPUs (AMD EPYC).", "r²SCAN single point, with its SCF unconverged (119 atoms, 4 k-points, spin-polarised): 15 min on 16 vCPUs (AMD EPYC).", "r²SCAN single point (119 atoms, 4 k-points, spin-polarised): 37 min on 32 vCPUs (AMD EPYC).", "Together these used 46 vCPU-hours.", "Its runs, timed or not, include those on the perfect crystal, but not any shared ones behind its element's energy."]}}